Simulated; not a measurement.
{"what": "Modifying a surface, as before an etch: added O, on bare HfN(100)", "coverage": "6 O atoms in the cell, which is 7.4 per nm², or 3/4 for each (1×1) cell of the unreconstructed face", "series": "The coverage changes, through 1, 2, 4, 6, 8, 12, 16 and 24 in the cell.", "method": "Plane-wave PAW DFT in our DFT code, with a smooth cutoff centred on 570 eV, a shifted 4×4 mesh, a dipole correction, and Gaussian smearing of 0.2 eV, extrapolated to zero. Slabs and gases were relaxed in r²SCAN+rVV10. RPBE and rev-vdW-DF2 are single points on the r²SCAN+rVV10 structures and lattice, and of those only rev-vdW-DF2 has dispersion. The cell keeps the untreated lattice, so a modified layer can be strained. Energies have no zero-point, thermal or spin–orbit terms, and none is a barrier. Each slab's energy had a search for lower electronic states, spin-polarised ones included. Each gas is the lowest of a few shapes, in each functional's own lowest spin, which needn't be the measured ground state.", "starting_surface": "Hf₃₂N₃₂, over 81.5 Å². The slab was cut from the bulk crystal, with 4 atomic layers. The lowest 2 are held at the bulk's places.", "search": "Basin hopping with short anneals, on the learned potentials PET-MAD-XS and PET-MAD-S (1.6), which have no spin, tried 5,799 structures, with the added atoms on the surface, in its bonds and beneath it. From the lowest, 200 more were tried on another learned potential. The lowest structures on like materials, at a neighbouring coverage (after a further search) and with other added elements were also tried here, first on a learned potential. The surface's own atoms could move, but none was added or lost. A structure didn't count if a molecule had come off, if two like added atoms had bonded, if one lay among the held atoms, or if it stood over 6 Å above the starting top. DFT calculated 18 of them and relaxed 2, with PET-MAD-S choosing the optimiser's steps. DFT ranked them without spin, apart from the few that had a search for lower states, and then tried 16 of the others again with spin. The lowest in this cell needn't be the real surface's form, nor one that it can reach.", "known_errors": "This surface's values haven't been checked against measurements. On elemental metals, r²SCAN+rVV10 overbound 14 measured adatoms by a mean 12% of their bonds (0.41 eV), and RPBE erred by 5%. Against nine measured enthalpies of reactions among main-group gases, the bare electronic energies were off by a mean 2% (0.16 eV) in r²SCAN+rVV10, 8% in RPBE, 5% in rev-vdW-DF2 and 2% in HSE06. Against four of tungsten's fluorides, which also lack spin–orbit coupling, r²SCAN+rVV10 overbound by a mean 7% (0.9 eV). Removal energies haven't been checked against measurements, and aren't etch rates. They can jump by several eV between coverages, with how well the hole heals. Of about 1,600 whose remaining atoms another calculation also reached, a fifth were over 10% lower with the rest in its lowest known form. RPBE's removal energies can be far below the others'. In one test each on Si, TiN and HfO₂, relaxing the slabs in RPBE at its own volume raised them by 1, 5 and 19% (up to 0.65 eV), which closed under a fifth of that difference. A second search, twice as hard and from another seed, ended over 0.05 eV a cell above or below the first in 3 of 78 plain overlayers, and in 33 of 76 rebuilt layers. Those 33 differed by a median 3% of the mean reaction energy (0.04 eV), and four by over 10%. On the same structures and one k-point, VASP differed from our DFT code by a mean 0.7% in both 173 reaction energies (0.01 eV) and 100 removal energies (0.03 eV). Lower structures can still have been missed. A rebuilt layer's shift of levels depends on the structure that its search ended in, which all the methods share. In 76 such layers a second search moved it by a mean 22% (0.24 eV) in r²SCAN+rVV10, and by up to 2 eV, with a change of sign. It moved 78 plain overlayers' shifts by a mean 4%, and seven of those by 0.05 to 0.5 eV.", "doubts": ["Some of these results are doubtful; see the notes after them."], "lowest_structure_in_r²SCAN+rVV10": "Back bonds broken in the cell: 12. Added atoms that lie beneath a neighbour: 0. Atoms other than H, N, O, S and halogens that lie over 1.2 Å from the starting places that they best match: 4 Hf (up to 2.1 Å).", "reaction_energies_eV (negative is downhill)": [{"reaction": "1/2 O₂(g) → O(surface)", "mean_from_the_starting_surface": {"r²SCAN+rVV10": -4.93, "RPBE": -4.26, "rev-vdW-DF2": -4.5}, "methods_on_its_sign": "they agree", "mean_from_4_to_6_in_the_cell": {"r²SCAN+rVV10": -4.92, "RPBE": -4.22, "rev-vdW-DF2": -4.57}}, {"reaction": "O(g) → O(surface)", "mean_from_the_starting_surface": {"r²SCAN+rVV10": -7.76, "RPBE": -7.16, "rev-vdW-DF2": -7.59}, "methods_on_its_sign": "they agree"}, {"reaction": "H₂O(g) → O(surface) + H₂(g)", "mean_from_the_starting_surface": {"r²SCAN+rVV10": -2.44, "RPBE": -1.9, "rev-vdW-DF2": -2.08}, "methods_on_its_sign": "they agree"}], "taking_off_an_atom": {"about": "The energy to take one atom of the surface into the gas, alone or with ligands from within 5 Å. PET-MAD-S ranked up to 12 unlike atoms that have enough within that reach, mostly with only their own and the nearest others, and DFT relaxed what the easiest of those left behind. That had no further search, so each value is an upper bound on its reaction's energy in this cell. A lone atom was taken from a modified site. Bonds and moves are net changes, since a like atom can drop into the hole. Only these products were tried.", "from_this_surface": [{"leaves_as": "Hf(g)", "its_unpaired_electrons_in_r²SCAN+rVV10": 2, "energy_eV": {"r²SCAN+rVV10": 10.76, "RPBE": 8.76, "rev-vdW-DF2": 10.61}, "methods_on_the_sign": "they agree", "bonds_cut": {"Hf–N": 5, "Hf–O": 1}, "net_bonds_gained_by_the_rest": {"Hf–N": -2}, "atoms_tried": 4, "largest_move_of_the_rest_Å": 0.65, "doubts": ["Some of these results are doubtful; see the notes after them."], "with_the_rest_in_its_lowest_known_form": {"about": "Another calculation reached a lower structure of the remaining atoms, by taking HfO₂ off the surface with added O (8 in the cell). Getting there from this one may take several hops, which weren't calculated.", "energy_eV": {"r²SCAN+rVV10": 10.08, "RPBE": 8.27, "rev-vdW-DF2": 10.11}, "doubts": ["Some of these results are doubtful; see the notes after them."], "notes_on_the_results": {"doubts": ["It's magnetic in r²SCAN+rVV10 (1.0 μB over all atoms) but hardly or not at all in RPBE, so that may be r²SCAN's known excess of magnetism."]}}, "notes_on_the_results": {"doubts": ["It's magnetic in r²SCAN+rVV10 (0.6 μB over all atoms) but hardly or not at all in RPBE, so that may be r²SCAN's known excess of magnetism."]}}, {"leaves_as": "HfO₂(g)", "its_unpaired_electrons_in_r²SCAN+rVV10": 0, "energy_eV": {"r²SCAN+rVV10": 10.4, "RPBE": 7.86, "rev-vdW-DF2": 9.6}, "methods_on_the_sign": "they agree", "bonds_cut": {"Hf–N": 5, "Hf–O": 7}, "net_bonds_gained_by_the_rest": {"Hf–O": -1}, "its_ligands": "It had 1 of its 2 ligands, but by the net change it left 1 of those behind, and took 2 from other atoms.", "atoms_tried": 4, "largest_move_of_the_rest_Å": 1.4, "doubts": ["Some of these results are doubtful; see the notes after them."], "notes_on_the_results": {"doubts": ["It's magnetic in r²SCAN+rVV10 (1.3 μB over all atoms) but hardly or not at all in RPBE, so that may be r²SCAN's known excess of magnetism."]}}, {"leaves_as": "NO(g)", "its_unpaired_electrons_in_r²SCAN+rVV10": 1, "energy_eV": {"r²SCAN+rVV10": 9.6, "RPBE": 7.91, "rev-vdW-DF2": 8.8}, "methods_on_the_sign": "they agree", "bonds_cut": {"Hf–N": 4, "Hf–O": 3}, "net_bonds_gained_by_the_rest": {"Hf–O": -1}, "its_ligands": "It had none of its 1 ligand, and took 1 from other atoms.", "atoms_tried": 3, "largest_move_of_the_rest_Å": 1.35, "doubts": ["Some of these results are doubtful; see the notes after them."], "notes_on_the_results": {"doubts": ["It's magnetic in r²SCAN+rVV10 (0.8 μB over all atoms) but hardly or not at all in RPBE, so that may be r²SCAN's known excess of magnetism."]}}], "from_the_starting_surface": [{"leaves_as": "Hf(g)", "its_unpaired_electrons_in_r²SCAN+rVV10": 2, "energy_eV": {"r²SCAN+rVV10": 8.68, "RPBE": 7.59, "rev-vdW-DF2": 8.72}, "methods_on_the_sign": "they agree", "bonds_cut": {"Hf–N": 5}, "atoms_tried": 1, "largest_move_of_the_rest_Å": 0.16}]}, "the_modified_layer": {"about": "All in r²SCAN+rVV10, as means over each group. For the surface's own atoms, two numbers are the values before and after the modification. Bonds are judged by distance. A back bond joins two of the starting surface's atoms, other than H and terminal groups, and counts as broken once it's 25% longer or another atom has gone into it. ICOHP (more negative for a stronger covalent bond, and not a bond energy) and the bond order ICOBI come from our DFT code's own, still provisional projection, and compare only between bonds of the same elements. Bader's charges are left out where their basins are in doubt. Löwdin's depend on the projection, and show only trends.", "added_atoms": [{"atoms": "4 O, bonded to 3 Hf", "height_over_those_Å": 0.9, "Bader_charge_e": -1.34, "Löwdin_charge_e": -0.72, "O–Hf": {"length_Å": 2.14, "range_Å": [2.12, 2.18], "ICOHP_eV": -4.59, "ICOBI": 0.59}}, {"atoms": "2 O, bonded to 2 Hf", "height_over_those_Å": 1.03, "Bader_charge_e": -1.27, "Löwdin_charge_e": -0.63, "O–Hf": {"length_Å": 1.942, "ICOHP_eV": -7.39, "ICOBI": 0.98}}], "lowest_and_highest_added_atom_over_the_starting_top_Å": [1.69, 1.99], "mean_distance_to_the_nearest_like_added_atom_Å": {"O": 2.85}, "the_surface's_atoms": [{"atoms": "4 Hf, bonded to 1 O of the added atoms", "rise_Å": 0.3, "Bader_charge_e": [2.04, 2.44], "change_of_Löwdin_charge_e": 0.39, "back_bonds_an_atom": {"before": 5.0, "kept": 5.0}, "kept_back_bonds": {"to": "N", "length_Å": [2.238, 2.235], "ICOHP_eV": [-4.08, -4.14], "ICOBI": [0.585, 0.576]}}, {"atoms": "1 Hf, bonded to 2 O of the added atoms", "rise_Å": 1.05, "Bader_charge_e": [2.04, 2.48], "change_of_Löwdin_charge_e": 0.48, "back_bonds_an_atom": {"before": 5.0, "kept": 2.0, "broken": 3.0}, "kept_back_bonds": {"to": "N", "length_Å": [2.264, 2.121], "ICOHP_eV": [-3.98, -5.59], "ICOBI": [0.562, 0.812]}}, {"atoms": "2 Hf, bonded to 3 O of the added atoms", "rise_Å": 1.21, "Bader_charge_e": [2.04, 2.53], "change_of_Löwdin_charge_e": 0.51, "back_bonds_an_atom": {"before": 5.0, "kept": 2.0, "broken": 3.0}, "kept_back_bonds": {"to": "N", "length_Å": [2.263, 2.146], "ICOHP_eV": [-3.99, -5.09], "ICOBI": [0.563, 0.716]}}, {"atoms": "1 Hf, bonded to 4 O of the added atoms", "rise_Å": 1.34, "Bader_charge_e": [2.04, 2.58], "change_of_Löwdin_charge_e": 0.55, "back_bonds_an_atom": {"before": 5.0, "kept": 2.0, "broken": 3.0}, "kept_back_bonds": {"to": "N", "length_Å": [2.262, 2.161], "ICOHP_eV": [-4.0, -4.56], "ICOBI": [0.565, 0.627]}}], "broken_back_bonds_in_the_cell": 12, "the_cell's_net_and_summed_absolute_moments_μB": {"after": [1.3, 1.2], "note": "1.2 of that last sum lies on the held atoms at the slab's back, and not in the modified layer."}}, "levels_eV": {"work_function_before_and_after": {"r²SCAN+rVV10": [2.45, 3.92], "RPBE": [2.22, 3.73], "rev-vdW-DF2": [2.84, 4.23]}, "its_change": {"r²SCAN+rVV10": 1.46, "RPBE": 1.52, "rev-vdW-DF2": 1.39}}, "other_structures": {"others_that_r²SCAN+rVV10_relaxed_to_within_0.01_to_0.2_eV_a_cell": 0, "some_with_other_sites_or_bonds (which needn't be the next lowest)": [{"r²SCAN+rVV10_energy_above_this_one_eV_a_cell": 0.21, "added_atoms": "6 O bonded to 2 Hf. Broken bonds of the surface's own: 13."}]}, "structure": {"about": "Relaxed in r²SCAN+rVV10, in Cartesian Å, and without its 32 deepest atoms.", "cell": [[9.03, 0.0, 0.0], [0.0, 9.03, 0.0], [0.0, 0.0, 26.0]], "added": ["O 6.77 6.77 10.84", "O 4.51 4.51 10.84", "O 0.96 8.10 10.53", "O 8.10 0.96 10.53", "O 3.19 1.30 10.53", "O 1.30 3.19 10.53"], "others": ["Hf 1.13 1.13 10.03", "Hf 3.32 3.32 9.89", "Hf 7.97 7.97 9.89", "Hf 5.64 5.64 9.73", "Hf 4.28 0.23 8.98", "Hf 2.03 7.01 8.98", "Hf 7.01 2.03 8.98", "Hf 0.23 4.28 8.98", "N 7.00 4.29 8.83", "N 4.29 7.00 8.83", "N 4.75 2.28 8.68", "N 9.00 6.54 8.67", "N 6.54 9.00 8.67", "N 2.28 4.75 8.67", "N 2.23 0.03 8.53", "N 0.03 2.23 8.53", "Hf 4.52 6.77 6.68", "Hf 6.77 4.52 6.68", "N 0.04 4.48 6.61", "N 6.81 2.22 6.61", "N 4.48 0.04 6.61", "N 2.22 6.81 6.61", "Hf 6.76 8.97 6.59", "Hf 2.32 4.53 6.59", "Hf 4.53 2.32 6.59", "Hf 8.97 6.76 6.59", "N 6.74 6.74 6.52", "N 4.55 4.55 6.52", "Hf 0.04 2.22 6.49", "Hf 2.22 0.04 6.49", "N 8.99 8.99 6.45", "N 2.29 2.29 6.45"]}, "notes_on_the_results": {"doubts": ["It's magnetic in r²SCAN+rVV10 (1.2 μB over all atoms) but hardly or not at all in RPBE, so that may be r²SCAN's known excess of magnetism."]}, "run_times": ["r²SCAN+rVV10 relaxation of the starting surface in our DFT code, with other functionals' single points (64 atoms): 7,246 s on 16 vCPUs (Intel Xeon).", "r²SCAN+rVV10 relaxations of a gas in our DFT code, with other functionals' single points, 7 runs (1 to 3 atoms): 29 to 1,340 s each on 8 vCPUs (AMD EPYC, AMD EPYC 9755, Intel Xeon).", "relaxations with the treatment undone, on the learned potential PET-MAD-S (1.6): 24 s on 32 vCPUs (AMD EPYC 9755).", "r²SCAN+rVV10 relaxations of the surfaces that products leave behind, in our DFT code, with other functionals' single points, 2 runs (63 to 68 atoms): 1,274 to 7,920 s each on 32 vCPUs (AMD EPYC, Intel Xeon 6975P-C).", "basin hopping on the learned potentials PET-MAD-XS and PET-MAD-S (1.6), 3 runs (70 atoms): 506 to 1,021 s each on 16 vCPUs (AMD EPYC).", "random changes to structures, with no calculation: 7 s on 4 vCPUs (Intel Xeon).", "relaxations with a learned potential, and not DFT, 3 runs (70 atoms): 1 to 8 s each on one shared H100.", "r²SCAN+rVV10 relaxations of a coverage's candidates in our DFT code, with other functionals' single points, 2 runs (70 atoms): 3,889 to 6,910 s each on 32 vCPUs (AMD EPYC, AMD EPYC 9755)."]}